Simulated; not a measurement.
{"title": "Infrared bands before and after a step. Ligand exchange on a hydrogen-ended face, on Ge(100)-(2×1), with one H on each dimer atom: HfCl₄ binds at Ge–H and loses Cl as HCl", "sort": "ligand exchange on a hydrogen-ended face", "process": "Steps of this sort occur in a precursor's half-cycle of atomic layer deposition. These molecules and this surface are one of many combinations that were calculated for comparison, and need not be a working process.", "equation": "Ge–H* + HfCl₄ → Ge–HfCl₃* + HCl", "notation": "A star marks what is bound to the surface.", "surface": "Ge(100)-(2×1), with one H on each dimer atom", "molecules": ["HfCl₄, hafnium tetrachloride", "HCl, hydrogen chloride"], "series": [{"series": "on several surfaces: HfCl₄ binds at X–H and loses Cl as HCl", "what_changes": "the surface", "here": "Ge(100)-(2×1), with one H on each dimer atom"}, {"series": "on Ge(100)-(2×1), with one H on each dimer atom: MCl₄ binds at Ge–H and loses Cl as HCl", "what_changes": "the central atom M", "here": "Hf"}, {"series": "on Ge(100)-(2×1), with one H on each dimer atom: HfL₄ binds at Ge–H and loses L as HL", "what_changes": "the ligand L", "here": "Cl"}], "method": {"structures": "The slab was cut from the bulk crystal, with 7 atomic layers and an H-capped back. The lowest 2 layers and their H are held. The cell has r²SCAN+rVV10's own lattice constants. A learned potential (or in a few steps a rule) proposed the step's product, and r²SCAN+rVV10 in our DFT code relaxed it and the surface before the step. Lower forms may exist. The periodic cell is 11.31 by 11.31 Å at 90°, with about 10 Å of vacuum along z. For this record each method relaxed all but the 32 held atoms again, in that same cell, by our quasi-Newton optimiser on VASP's forces, to 0.015 eV/Å unless a doubt says otherwise.", "dft": "Plane-wave PAW DFT in VASP 6.6.1, with a cutoff of 520 eV, a 2×2 mesh of k-points shifted from Γ by 0.5 and 0.5 of a step, Gaussian smearing of 0.01 eV, a dipole correction, and no spin unless a note says so. The slab's Ge has no semicore shells, but for some or all of the atoms that move. A value is r²SCAN+rVV10's unless it names another method.", "vibrations": "Each method's force constants are from central differences of its forces, at ±0.03 Å, or ±0.015 Å for an H on C, N, O, F or another H. Only the atoms whose positions are listed move: the added and the reacting groups, some other groups whose bond to H the step stretches, shortens or turns, and some of the atoms that hold them. The others are held in place, and atoms that a translation of the slab relates share their constants.", "bands": "A band gathers nearby modes with one assignment, and gives their summed intensity and their mean wavenumber, weighted by the intensities of r²SCAN+rVV10's modes. Another method's modes, and those with every moving H replaced by D, are matched by overlap, and left out where that is poor. Modes under 300 cm⁻¹ aren't given, nor the slab's own, nor most that are dark because like groups move out of phase. A band's coupling is the kinetic energy that the held neighbours would have as free masses, as a share of its own. It's stated from 4%, where the band is less sure, and the band is left out from 8%, or from 30% for a ligand's own motion. Some that are given still lie among the slab's own phonons, and would mix with them.", "assignments": "Our code makes the assignments, by each bond's share of the potential energy and the bends' kinetic energies. Shares are rough for bends, and for bonds in a ring or a bridge, so a name with a share under half is unsure too. “On” lists a group's bonded neighbours, and a dash says nothing of a bond's order. Symmetric and antisymmetric compare a bridge's bonds to like atoms, and otherwise the like bonds of the atom that is named first. A force constant is the Cartesian one between the bond's two atoms, along the bond, and not a valence one.", "intensities": "An intensity is the usual double-harmonic one, per mole of cells, for only the named directions of the field. The normal one is from the slope of the whole cell's dipole, so it includes the slab's screening, and is that for a field in the vacuum. That slope is found from the forces in fields of ±0.1 V/Å. The in-plane one sums both directions, from PBEsol's Born charges by perturbation theory, with no dipole correction. These are rough on so few k-points, and what their sum misses zero by is taken off the slab's own heavy atoms. ", "anharmonicity": "“With anharmonicity” is an estimate for stretches of H, which takes each bond as a Morse oscillator whose exponent is from DFT's forces at ±0.06 Å, with one exponent for all of a carbon's H. It's rough for hydrogen-bonded groups."}, "known_errors": ["Against 31 measured bands of groups on semiconductors, r²SCAN+rVV10's wavenumbers (with anharmonicity for stretches of H, and otherwise harmonic) are a median 0.6% off, or 12 cm⁻¹, with 12 too high. 30 are within 6%, and the worst is 7% off. Of 23 differences of 20 cm⁻¹ or more between like bands, 23 have the right sign, and their median error is 30%. That passed our marks, which were a median of 2.5%, nine in ten within 6%, four signs in five, and differences to 50%.", "Intensities weren't checked on surfaces. In 21 measured bands of 8 small gases, r²SCAN+rVV10's are a median 18% off, and lie between 0.7 and 1.6 times the measured ones, which are themselves unsure by 10 to 20%.", "On 10 structures, letting one more shell of atoms move moved the bands above 1200 cm⁻¹ by a median of under 0.1% (at most 0.9%), and moved or split the lower ones by a median 0.7% (at most 7.4%). The former's intensities of over 10 km/mol changed by a median of under 1% (at most 87%).", "On 10 structures, a cutoff of 800 eV with finer grids (or on a metal a finer k-mesh and semicore shells) moved the bands above 1200 cm⁻¹ by a median 0.4% (at most 0.9%), and moved or split the lower ones by a median 0.2% (at most 2.1%). The former's intensities of over 10 km/mol changed by a median 3% (at most 25%).", "Wavenumbers are unscaled, and are for this one structure at rest, with its periodic images moving in phase. Overtones, Fermi resonances, line widths, temperature, other conformers and sites, and coupling to groups that are held are all left out."], "before_the_step": {"moving_atoms": "Ge₂H₂", "modes_given": "6 of 12", "bands": [{"assignment": "Ge–H stretch of GeH on three Ge", "at": "Ge50 Ge53", "modes": 2, "harmonic_per_cm": {"r²SCAN+rVV10": 2056, "rev-vdW-DF2": 1965, "PBEsol": 1996}, "range_per_cm": [2053, 2060], "by_field_per_cm": {"normal": 2060, "in_plane": 2053}, "with_anharmonicity_per_cm": 1974, "harmonic_with_D_per_cm": 1464, "bond_Å": {"r²SCAN+rVV10": 1.541, "rev-vdW-DF2": 1.556, "PBEsol": 1.549}, "force_constant_eV_per_Å2": 15.0}, {"assignment": "bend of GeH on three Ge", "at": "Ge50 Ge53", "modes": 4, "harmonic_per_cm": {"r²SCAN+rVV10": 556, "rev-vdW-DF2": 520, "PBEsol": 530}, "range_per_cm": [541, 562], "harmonic_with_D_per_cm": 397, "normal_intensity_km_per_mol": {"r²SCAN+rVV10": 0.6, "rev-vdW-DF2": 0.6, "PBEsol": 0.5}}], "agreement": "rev-vdW-DF2's wavenumbers lie a mean 5.5% below r²SCAN+rVV10's. PBEsol's wavenumbers lie a mean 3.8% below r²SCAN+rVV10's.", "positions_Å": "Ge50 9.02 7.95 14.04; Ge53 10.78 6.19 14.04; H74 8.64 8.33 15.48; H77 11.16 5.81 15.48"}, "after_the_step": {"moving_atoms": "HfGe₂HCl₃", "modes_given": "6 of 21", "bands": [{"assignment": "Ge–H stretch of GeH on three Ge", "at": "Ge53", "modes": 1, "harmonic_per_cm": {"r²SCAN+rVV10": 2040, "rev-vdW-DF2": 1952, "PBEsol": 1976}, "with_anharmonicity_per_cm": 1959, "harmonic_with_D_per_cm": 1453, "bond_Å": {"r²SCAN+rVV10": 1.545, "rev-vdW-DF2": 1.56, "PBEsol": 1.554}, "force_constant_eV_per_Å2": 14.8}, {"assignment": "bend of GeH on three Ge", "at": "Ge53", "modes": 2, "harmonic_per_cm": {"r²SCAN+rVV10": 562, "rev-vdW-DF2": 528, "PBEsol": 531}, "range_per_cm": [551, 573], "harmonic_with_D_per_cm": 402, "normal_intensity_km_per_mol": {"r²SCAN+rVV10": 0.8, "rev-vdW-DF2": 0.8, "PBEsol": 0.7}}, {"assignment": "antisymmetric Hf–Cl stretch of Cl on Hf", "at": "Cl83 Cl84 Cl85", "modes": 2, "harmonic_per_cm": {"r²SCAN+rVV10": 395, "rev-vdW-DF2": 384, "PBEsol": 392}, "harmonic_with_D_per_cm": 395, "normal_intensity_km_per_mol": {"r²SCAN+rVV10": 1.2, "rev-vdW-DF2": 1.2, "PBEsol": 1.1}, "bond_Å": {"r²SCAN+rVV10": 2.304, "rev-vdW-DF2": 2.312, "PBEsol": 2.298}, "force_constant_eV_per_Å2": 16.0}, {"assignment": "symmetric Hf–Cl stretch of Cl on Hf", "at": "Cl83 Cl84 Cl85", "modes": 1, "harmonic_per_cm": {"r²SCAN+rVV10": 380, "rev-vdW-DF2": 369, "PBEsol": 377}, "harmonic_with_D_per_cm": 380, "bond_Å": {"r²SCAN+rVV10": 2.305, "rev-vdW-DF2": 2.313, "PBEsol": 2.299}, "force_constant_eV_per_Å2": 16.0}], "agreement": "rev-vdW-DF2's wavenumbers lie a mean 4.0% below r²SCAN+rVV10's, and it agrees on the order of 2 of 2 pairs of bands 20 to 200 cm⁻¹ apart. PBEsol's wavenumbers lie a mean 2.6% below r²SCAN+rVV10's, and it agrees on the order of 2 of 2 pairs of bands 20 to 200 cm⁻¹ apart.", "positions_Å": "Ge50 8.99 7.98 14.08; Ge53 10.77 6.19 14.01; H77 11.15 5.78 15.45; Hf81 8.96 8.42 16.69; Cl83 11.18 8.55 17.31; Cl84 7.85 10.41 17.01; Cl85 7.86 6.61 17.59"}, "difference_spectrum": {"about": "r²SCAN+rVV10's harmonic spectrum of the moving groups alone, after the step less before, for a field along the normal, with Gaussian lines 20 cm⁻¹ wide at half height. These are its largest peaks above 950 cm⁻¹ that come from the bands given, each as the km/mol of one line of the same height. A band that only shifts makes a loss beside a gain, though one of the two can be too low or too weak to be listed. Gases aren't included. Nor are any groups that were held, whose intensities can change by as much or more, as an adsorbate screens or turns them.", "peaks": [{"per_cm": 2060, "mostly": "Ge–H stretch of GeH on three Ge"}, {"per_cm": 2038, "mostly": "Ge–H stretch of GeH on three Ge"}], "held_groups": "By PBEsol's forces in fields of ±0.1 V/Å, and with each bond as a local mode, the held bonds' stretches' summed normal intensity goes from 151 to 79 km/mol for 6 Ge–H."}, "run_times": ["r²SCAN+rVV10 relaxation in VASP, after a rough warm-up in PBEsol, 2 runs (80 to 83 atoms): 704 to 806 s each on 32 vCPUs (AMD EPYC).", "r²SCAN+rVV10 force constants and dipole derivatives by finite differences in VASP, after a rough warm-up in PBEsol, 4 runs (80 to 83 atoms): 2,930 to 6,342 s each on 32 vCPUs (AMD EPYC, Intel Xeon).", "r²SCAN+rVV10 forces in two fields along the normal in VASP, after a rough warm-up in PBEsol, 2 runs (80 to 83 atoms): 486 to 725 s each on 32 vCPUs (AMD EPYC).", "rev-vdW-DF2 relaxation in VASP, after a rough warm-up in PBEsol, 2 runs (80 to 83 atoms): 788 to 1,263 s each on 16 vCPUs (AMD EPYC).", "rev-vdW-DF2 force constants and dipole derivatives by finite differences in VASP, after a rough warm-up in PBEsol, 3 runs (80 to 83 atoms): 2,823 to 11,776 s each on 16 vCPUs (AMD EPYC, Intel Xeon).", "rev-vdW-DF2 forces in two fields along the normal in VASP, after a rough warm-up in PBEsol, 2 runs (80 to 83 atoms): 566 to 968 s each on 16 vCPUs (Intel Xeon).", "PBEsol relaxation in VASP, after a rough warm-up in PBEsol, 2 runs (80 to 83 atoms): 430 to 931 s each on 16 vCPUs (AMD EPYC).", "PBEsol force constants and dipole derivatives by finite differences in VASP, after a rough warm-up in PBEsol, 3 runs (80 to 83 atoms): 1,173 to 5,692 s each on 16 vCPUs (AMD EPYC).", "PBEsol Born charges by perturbation theory in VASP, after a rough warm-up in PBEsol, 2 runs (80 to 83 atoms): 2,062 to 3,745 s each on 16 vCPUs (AMD EPYC).", "PBEsol forces in two fields along the normal in VASP, after a rough warm-up in PBEsol, 2 runs (80 to 83 atoms): 532 to 596 s each on 16 vCPUs (AMD EPYC, Intel Xeon)."]}